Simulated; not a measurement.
{"formula": "LiCuHfSe3", "space_group": "P2_1/m", "property": "refractive index and optical absorption", "method": {"name": "r²SCAN by independent particles, moved to HSE06's gap, without excitons, local fields, phonons or spin–orbit coupling", "program": "dft", "known_error": "In our tests on 54 crystals with direct gaps over 1.2 eV, it missed the refractive index measured below the gap by 3% on average, while Abbe numbers were about a quarter too high, and absorption near the edge was often only half the measured."}, "notes": ["The onsets share the error of HSE06's gap. In our tests on nine compounds of Cu with an early transition metal, HSE06 was usually too wide, by 0.3 eV on average, and in two such oxides of Ag it was within 0.25.", "Coordinates of k are in the reciprocal axes of the conventional cell.", "The remaining notes are on the crystal's structure and ground state.", "r²SCAN puts Cu's and Ag's filled d levels too high, so such a compound's gap is typically 0.6 to 1.1 eV too narrow, and can close."], "caution": "Some of these results are doubtful; see the notes after them.", "structure": {"cell": {"a": 7.508, "b": 3.769, "c": 9.091, "beta": 104.44}, "sites": [["Li", "2e", 0.2417, 0.25, 0.296], ["Cu", "2e", 0.0831, 0.25, 0.5897], ["Hf", "2e", 0.687, 0.25, 0.1755], ["Se", "2e", 0.0765, 0.25, 0.8513], ["Se", "2e", 0.5795, 0.25, 0.8563], ["Se", "2e", 0.7365, 0.25, 0.4712]], "relaxed_in": "r²SCAN", "starting_structure": "a calculated one from the Alexandria database"}, "values": {"refractive_index_at_long_wavelengths": 2.86, "electronic_permittivity": 8.2, "refractive_index_at_589_nm": 3.37, "refractive_index_at_589_nm_by_polarisation": {"at 33° from c": 3.01, "at 48° from a": 3.4, "along b": 3.67}, "birefringence_at_long_wavelengths": 0.293, "birefringence_at_589_nm": 0.664, "abbe_number": null, "onset_of_direct_absorption_at_1_per_μm_eV": 1.69, "onset_above_band_gap_eV": 0.68, "onset_of_direct_absorption_at_10_per_μm_eV": 2.61, "direct_absorption_at_589_nm_per_μm": 4.5, "efficiency_of_an_ideal_solar_cell_0.5_μm_thick_by_direct_absorption_percent": 16.6}, "ground_state": {"method": "r²SCAN", "program": "dft", "energy_above_hull_meV_per_atom": 7, "magnetic_order": "none"}, "notes_on_the_results": {"notes": ["Every transition is moved up by 0.53 eV, which makes the least direct gap 1.06 eV, as in HSE06. The band gap in HSE06 is 1.01 eV, and without phonons nothing is absorbed between the two.", "The transition across r²SCAN's least direct gap, at a point near k = (0.01, 0, −0.23), is weak: its Kane energy 2|p|²/m is 0.02 eV, as a mean over polarisations. The first transition at that point whose mean Kane energy is 1 eV or more lies 1.06 eV higher.", "Direct absorption that is under 1 per μm, but can still matter in a thick piece, begins at the least direct gap of 1.06 eV.", "Some polarisation reaches 1 per μm at 1.61 eV, and at 1.84 eV all of them do, a spread of 0.24 eV. The first polarisation lies along b and the last at 19° from a, 90° apart. In between, the strongest absorption falls back to 1.8 per μm, at 1.84 eV.", "Up to 8 eV, the mean ε₂, smoothed by 0.1 eV, has peaks of 11 at 3.2 eV and 8.8 at 6.6 eV.", "Light of 589 nm lies above the direct gap, so the index there is the real part of a complex one, which we haven't tested and which can change fast with the wavelength. The mean index rises by 0.1762 from 656 to 486 nm, for an Abbe number of 13.4, which doesn't count, since the crystal absorbs at or near those wavelengths.", "Sunlight (AM1.5G) offers 47.6 mA/cm² above the band gap of 1.01 eV, of which a film 500 nm thick on a mirror, with no reflection at its front, absorbs 25.6. With only the radiative loss of a perfect absorber with that gap, a film's efficiency would be 16.6%. That is as uncertain as the absorption near the edge.", "The shift exceeds the gap that it corrects, so the strength of the absorption near the edge is uncertain."]}, "run_times": {"this_property": ["HSE06 single point with band energies (12 atoms, 70 k-points, bands at 3 k-points): 63 s on 16 vCPUs (Intel Xeon).", "r²SCAN single point with independent-particle optics (12 atoms, 140 k-points, 70-point k-mesh for the optics, 154 bands, k·p interpolation between the k-points): 2.0 min on 4 vCPUs (Intel Xeon).", "r²SCAN single point with independent-particle optics (12 atoms, 140 k-points, 1 k-point for the optics, 28 empty bands): 75 s on 4 vCPUs (Intel Xeon).", "Together these used 30 vCPU-minutes."]}}